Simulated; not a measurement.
{"formula": "Zr2Ni2Pd2InAl", "space_group": "P-4m2", "property": "electric field gradients and quadrupole couplings", "method": {"name": "r²SCAN", "program": "our DFT code", "known_error": "In our tests on 74 crystals, 83 quadrupole couplings of various elements lay typically 10% from the measured ones, and within 25% four times in five, though small ones can be far off."}, "notes": ["The gradients are for atoms at rest. Vzz is the tensor's principal value of largest size. A coupling is the size of eQVzz/h, for the isotope's tabulated quadrupole moment Q (Stone, IAEA, INDC(NDS)-0833, 2021). A site's number counts its element's sites in the structure's order.", "Spin–orbit coupling is left out, which can move the gradients at and beside In. In our tests it moved some heavy elements' by next to nothing, and Bi's in Bi₂Se₃ by over half.", "The gradient at Pd is what is left of large parts that cancel. In our repeats of gradients over 0.3 × 10²¹ V/m² that passed our other checks, our DFT code's and VASP's sizes differed by over a quarter at 3 of 36 sites of Pd and 12 of 55 of Pt.", "The gradient at Ni is less sure than the known error says. In our repeats of gradients over 0.3 × 10²¹ V/m² that passed our other checks, our DFT code's and VASP's sizes differed by over a quarter at 17 of 48 sites of Ni and 12 of 44 of Ir, against 4% of all others."], "caution": "Some of these results are doubtful; see the notes after them.", "values": {"sites": {"Zr1": {"Vzz_1e21_V_per_m2": -1.49, "asymmetry": 0.0, "isotope": "91Zr", "quadrupole_coupling_size_MHz": 6.34, "highest_NQR_line_MHz": 1.9}, "Zr2": {"Vzz_1e21_V_per_m2": 2.8, "asymmetry": 0.0, "isotope": "91Zr", "quadrupole_coupling_size_MHz": 11.9, "highest_NQR_line_MHz": 3.57}, "Ni": {"Vzz_1e21_V_per_m2": -0.44, "asymmetry": 0.49, "isotope": "61Ni", "quadrupole_coupling_size_MHz": 1.74, "highest_NQR_line_MHz": 0.904}, "Pd": {"Vzz_1e21_V_per_m2": 1.5, "asymmetry": 0.02, "isotope": "105Pd", "quadrupole_coupling_size_MHz": 23.9, "highest_NQR_line_MHz": 7.17}, "In": {"Vzz_1e21_V_per_m2": 0.27, "asymmetry": 0.0, "isotope": "115In", "quadrupole_coupling_size_MHz": 5.03, "highest_NQR_line_MHz": 0.838}, "Al": {"Vzz_1e21_V_per_m2": 0.19, "asymmetry": 0.0, "Vzz_axis": "along c", "isotope": "27Al", "quadrupole_coupling_size_MHz": 0.671, "highest_NQR_line_MHz": 0.201}}}, "structure": {"cell": {"a": 4.477, "c": 6.406}, "sites": [["Zr", "1a", 0, 0, 0], ["Zr", "1c", 0.5, 0.5, 0.5], ["Ni", "2g", 0, 0.5, 0.2668], ["Pd", "2g", 0, 0.5, 0.7332], ["In", "1b", 0.5, 0.5, 0], ["Al", "1d", 0, 0, 0.5]], "relaxed_in": "r²SCAN", "starting_structure": "a calculated one from the Open Quantum Materials Database"}, "ground_state": {"method": "r²SCAN", "program": "our DFT code", "energy_above_hull_meV_per_atom": 69, "magnetic_order": "none"}, "notes_on_the_results": {"notes": ["By Löwdin's projections, Al's p orbital along the axis of Vzz holds 0.88 electrons, and the two across it 0.88 each on average. These counts move charge from anions to cations, so they compare only between sites with like neighbours, and to about 0.03 electron. In our tests an imbalance of under 0.2 electron followed the gradient poorly.", "At Zr1, Zr2, Ni, Pd and In, a coarser mesh of k-points may change the gradient by up to a quarter, or by 0.04 × 10²¹ V/m² where it is small."]}, "run_times": {"this_property": ["Our DFT code, r²SCAN single point with electric field gradients (8 atoms, 2,916 k-points): 26 s on 16 vCPUs (AMD EPYC).", "Our DFT code, r²SCAN single point with electric field gradients (8 atoms, 1,372 k-points): 44 s on 4 vCPUs (Intel Xeon).", "Our DFT code, r²SCAN single point (8 atoms, 720 k-points): 51 s on 4 vCPUs (AMD EPYC).", "Together these used 13 vCPU-minutes."]}}